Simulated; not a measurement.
{"formula": "Au3Bi2Sb2", "space_group": "C2/m", "property": "Mössbauer parameters", "of": {"nucleus": "121Sb"}, "method": {"name": "r²SCAN+rVV10", "program": "dft", "known_error": "In our tests its isomer shifts missed 16 measured ones by 0.5 mm/s on average, and its quadrupole couplings missed 83 measured ones of various elements, three of them Sb's, by 10% in the median."}, "notes": ["The parameters are for atoms at rest. Velocities are for the γ ray of 37.13 keV. The coupling is eQVzz, for the ground level's tabulated quadrupole moment Q of −543 mb (Stone, IAEA, INDC(NDS)-0833, 2021).", "The isomer shift is against InSb, from the density at the nucleus by a straight line that is fitted to the measured shifts of 16 sites. In our tests that line put InSb itself at +0.47 mm/s, and not at zero. How well it ranks similar crystals hasn't been tested.", "Spin–orbit coupling is left out, which can move the gradients at and beside Au, Bi and Sb. In our tests it moved some heavy elements' by next to nothing, and Bi's in Bi₂Se₃ by over half."], "values": {"sites": {"Sb": {"isomer_shift_mm_per_s": -2.23, "quadrupole_coupling_mm_per_s": -3.73, "Vzz_1e21_V_per_m2": 8.5, "asymmetry": 0.17, "Vzz_axis": "towards a neighbouring Sb"}}}, "structure": {"cell": {"a": 13.674, "b": 4.351, "c": 6.075, "beta": 91.13}, "sites": [["Au", "2a", 0, 0, 0], ["Au", "4i", 0.1764, 0, 0.7427], ["Bi", "4i", 0.1913, 0, 0.2587], ["Sb", "4i", 0.454, 0, 0.2794]], "relaxed_in": "r²SCAN+rVV10", "starting_structure": "a calculated one from the Alexandria database"}, "ground_state": {"method": "r²SCAN+rVV10", "program": "dft", "energy_above_hull_meV_per_atom": 46, "magnetic_order": "none"}, "notes_on_the_results": {"notes": ["By Löwdin's projections, Sb's valence shell holds 1.82 s and 3.40 p electrons, of which the p orbital along the axis of Vzz holds 1.02 electrons, and the two across it 1.19 each on average. These counts move charge from anions to cations, so they compare only between sites with like neighbours, and to about 0.03 electron. In our tests an imbalance of under 0.2 electron followed the gradient poorly. In a few test crystals an s electron was worth about −19 mm/s of shift, and a p electron +1."]}, "run_times": {"this_property": ["r²SCAN+rVV10 single point with electric field gradients, 2 runs (7 atoms): 20 s (1,050 k-points) and 34 s (2,240 k-points) on 16 vCPUs (AMD EPYC).", "r²SCAN+rVV10 single point (7 atoms, 480 k-points): 16 s on 16 vCPUs (AMD EPYC).", "Together these used 19 vCPU-minutes."]}}